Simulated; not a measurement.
{"formula": "Ca3Sn2O7", "space_group": "Cmc2_1", "property": "quasiparticle band gap", "method": {"name": "G₀W₀ from r²SCAN, without phonons or spin–orbit coupling, but for the values that name the coupling", "program": "dft", "known_error": "In our tests on 25 oxides such as SnO₂, CaO and LaAlO₃, G₀W₀ from r²SCAN missed 12 measured band gaps by 0.4 eV on average, either way, and lay 0.3 above 13 edges of absorption."}, "notes": ["For the gap with spin–orbit coupling, each band edge is moved as the coupling moves it in r²SCAN.", "Excitons absorb light below this gap: by some tens of meV in a covalent semiconductor, by up to several tenths of an eV in an oxide, and by 1 to 4 eV where molecular ions or separate groups, such as NO₂⁻ or VO₄³⁻, hold them.", "The DFT code gives the quasiparticle levels, and our own scripts extrapolate them in plane waves and k-points and interpolate them onto a denser mesh of k-points.", "Coordinates of k are in the reciprocal axes of the conventional cell."], "caution": "Some of these results are doubtful; see the notes after them.", "values": {"band_gap_eV": 5.07, "gap_type": "indirect, but nearly direct", "valence_top_at": "zone-boundary point k = (0.5, 0.5, 0.5)", "conduction_bottom_at": "Γ", "least_direct_gap_eV": 5.13, "least_direct_gap_at": "Γ", "numerical_error_eV": 0.07, "quasiparticle_weight_at_valence_top": 0.77, "quasiparticle_weight_at_conduction_bottom": 0.83, "gap_between_the_same_states_in_r²SCAN_eV": 3.5, "gap_between_the_same_states_with_bare_exchange_eV": 12.5, "band_gap_with_spin_orbit_eV": 5.07, "least_direct_gap_with_spin_orbit_eV": 5.13}, "structure": {"cell": {"a": 19.661, "b": 5.561, "c": 5.72}, "sites": [["Ca", "4a", 0, 0.2362, 0], ["Ca", "8b", 0.1916, 0.2416, 0.1119], ["Sn", "8b", 0.1003, 0.2512, 0.555], ["O", "4a", 0, 0.3542, 0.5934], ["O", "8b", 0.0783, 0.0521, 0.255], ["O", "8b", 0.1212, 0.4483, 0.8524], ["O", "8b", 0.2003, 0.16, 0.5185]], "relaxed_in": "r²SCAN", "starting_structure": "a calculated one from the Materials Project"}, "ground_state": {"method": "r²SCAN", "program": "dft", "energy_above_hull_meV_per_atom": 25, "band_gap_eV": 3.5, "band_gap_with_spin_orbit_eV": 3.5, "magnetic_order": "none"}, "notes_on_the_results": {"notes": ["Other k-points, in another valley or along a flat band, lie so near an edge in energy that whether the gap is direct is too close to tell. Taken at face value, the valence band is 0.01 eV lower at a point near k = (0, 0.4, 0.33) than at the zone-boundary point k = (0.5, 0.5, 0.5).", "On 15 k-points, with the screening and the empty bands cut off at 100 eV, G₀W₀'s gap is an unconverged 4.85 eV. Extrapolating the mesh, from 9 and 15 points, changes that by −0.04 eV. Extrapolating the basis, by runs with harder PAW files and cutoffs of up to 260 eV on a coarser mesh, and by a remainder that is fitted to higher cutoffs in small cells, changes it by +0.25 eV. An edge lies between the mesh's points, where the correction is interpolated. The numerical error is about ±0.07 eV, mostly from the basis.", "Spin–orbit coupling changes r²SCAN's gap by under 0.02 eV.", "The remaining notes are on the crystal's structure and ground state.", "Learned potentials relaxed some other structures of this formula and put them higher, and DFT didn't calculate them, so one may still be lower."]}, "run_times": {"this_property": ["G₀W₀@r²SCAN quasiparticle energies with their ground state, 3 runs (24 atoms): from 14 s (4 k-points, 810 bands, 100 eV screening cutoff) to 45 s (9 k-points, 810 bands, 100 eV screening cutoff) on 4 vCPUs (AMD EPYC), summing to 97 s.", "G₀W₀@r²SCAN quasiparticle energies with their ground state, 2 runs (24 atoms): 22 s (4 k-points, 1,621 bands, 165 eV screening cutoff) and 38 s (15 k-points, 810 bands, 100 eV screening cutoff) on 16 vCPUs (AMD EPYC).", "G₀W₀@r²SCAN quasiparticle energies with their ground state (24 atoms, 4 k-points, 3,093 bands, 260 eV screening cutoff): 65 s on 60 vCPUs (Intel Xeon).", "r²SCAN single point with band energies, 2 runs (24 atoms, 36 k-points): 16 s (bands at 7 k-points) and 33 s (bands at 2 k-points) on 4 vCPUs (Intel Xeon).", "r²SCAN+SOC single point with band energies (24 atoms, 36 k-points, with a search for the band edges over many further k-points): 36 s on 16 vCPUs (AMD EPYC).", "Together these used 1.7 vCPU-hours."]}}